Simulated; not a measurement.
{"formula": "RbNiP", "space_group": "P4/nmm", "property": "band gap", "method": {"name": "HSE06, without phonons or spin–orbit coupling", "program": "dft", "known_error": "In our tests HSE06 closed several narrow gaps, of up to 0.3 eV, and an optical one of 0.75 eV. A zero can also be false where the real crystal has a lower symmetry."}, "caution": "The crystal's structure or ground state is in some doubt; see the notes after the results.", "values": {"band_gap_eV": 0.0}, "structure": {"origin_choice": 2, "cell": {"a": 3.898, "c": 10.866}, "sites": [["Rb", "2c", 0.25, 0.25, 0.2792], ["Ni", "2a", 0.75, 0.25, 0], ["P", "2c", 0.25, 0.25, 0.902]], "relaxed_in": "r²SCAN+rVV10", "starting_structure": "a calculated one, made by putting other elements into a structure from the Materials Project or the Crystallography Open Database and relaxing it with the learned potential PET-OMat"}, "ground_state": {"method": "r²SCAN+rVV10", "program": "dft", "energy_above_hull_meV_per_atom": 25, "band_gap_eV": 0.0, "magnetic_order": "none"}, "notes_on_the_results": {"notes": ["The remaining notes are on the crystal's structure and ground state.", "Another structure of this formula, one from Alexandria in space group P-1, lies 10 meV per atom below the crystal."]}, "run_times": {"this_property": ["HSE06 single point with band energies (6 atoms, 147 k-points, bands at 12 k-points): 40 s on 16 vCPUs (Intel Xeon)."]}}